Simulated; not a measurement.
{"formula": "Y2As", "space_group": "Pnma", "property": "orbital make-up of the electronic states", "method": {"name": "r²SCAN+rVV10, with Löwdin's projections of the states", "program": "our DFT code", "known_error": "In our tests on 61 crystals, our DFT code and VASP agreed within 0.05 eV on a centre and 1 point on a share nine times in ten, but another choice of orbitals often changes a share by 10 to 60% of itself, and typically moves a centre by 0.1 eV, or by 0.3 for an early metal's d and 0.7 for a metal's p."}, "notes": ["Our DFT code projects the states on free atoms' orbitals, made orthogonal by Löwdin's method, and our own script averages over energy, so counts and shares are approximate.", "A shell's centre is the mean energy of the middle 80% of its filled states, over all its element's atoms, and its marks are the means around their 10% and 90% points. Its count includes its share of the bonds, so a formally empty shell has one too.", "Energies are from the Fermi level, and states are counted down to −17 eV. A shell may have gaps between its marks, so its centre is a mean and needn't be a level. Weight in a distant band can pull a mark far out, and the centre too.", "Densities of states are of both spins, and are converged to about 5%, except beside narrow peaks and in dips. Those at the Fermi level are averaged over about 0.1 eV, so beside a steep edge they take in its tail.", "The rest of the states lies in shells that aren't named, such as most elements' outer s, or in no orbital, as between the atoms. Most metals' empty p shells aren't projected on, so their neighbours' counts and shares take in part of that weight.", "The d shell of Y is wide enough to take in part of the neighbours' states, so its weight in the filled states and at the Fermi level can be too high."], "structure": {"cell": {"a": 7.599, "b": 3.933, "c": 10.375}, "sites": [["Y", "4c", 0.0238, 0.25, 0.196], ["Y", "4c", 0.3247, 0.25, 0.9556], ["As", "4c", 0.1815, 0.25, 0.6724]], "relaxed_in": "r²SCAN+rVV10", "starting_structure": "a calculated one from the Alexandria database"}, "values": {"filled_shells": {"Y 4d": {"electrons_per_atom": 2.1, "centre_eV": -1.71, "lower_mark_eV": null, "upper_mark_eV": -0.2}, "As 4s": {"electrons_per_atom": 1.5, "centre_eV": -11.14, "lower_mark_eV": -11.5, "upper_mark_eV": -10.4}, "As 4p": {"electrons_per_atom": 3.9, "centre_eV": -3.22, "lower_mark_eV": -4.3, "upper_mark_eV": -2.0}}, "states_at_the_fermi_level_per_eV_per_atom": 0.56, "mean_states_per_eV_per_atom_in_ranges_from_the_fermi_level": {"−1.5 to 0 eV": 0.67, "−0.3 to 0 eV": 0.94, "0 to 0.3 eV": 0.48, "0 to 1.5 eV": 0.68}, "shares_at_the_fermi_level_percent": {"Y 4d": 81, "As 4p": 5, "the rest": 14}, "states_at_the_fermi_level_per_eV_per_atom_of_its_element": {"Y 4d": 0.67, "As 4s": 0.006, "As 4p": 0.083}}, "ground_state": {"method": "r²SCAN+rVV10", "program": "our DFT code", "energy_above_hull_meV_per_atom": 83, "magnetic_order": "none"}, "notes_on_the_results": {"notes": ["Part of Y 4d lies far down, among the s bands, which pull its lower mark down to −6.3 eV, so that isn't given as a value.", "Within 1.5 eV of the Fermi level the density of states, per eV and atom and averaged over about 0.1 eV, is highest (1.46) at −0.40 eV. It stays above half of that from −0.72 to −0.08 eV. Within 1.5 eV of the Fermi level it is lowest (0.054) at the lower end of that range."]}, "run_times": {"this_property": ["Our DFT code, r²SCAN+rVV10 single point with density of states (12 atoms, 180 k-points, 1,071-point k-mesh for the density of states): 36 s on 16 vCPUs (AMD EPYC)."]}}